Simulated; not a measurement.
{"formula": "Y3AlO6", "space_group": "Cmc2_1", "property": "electronic permittivity and Born charges", "method": {"name": "HSE06 perturbation theory, with the ions held, on the structure from r²SCAN", "program": "dft", "known_error": "In our tests of HSE06 on 19 crystals without moments, the electronic permittivity was typically 2% from the measured one, and at worst 35% too low."}, "notes": ["Those differ slightly, which adds to the error of any difference between the runs, and can by itself fail a check.", "The indices and the reflectance, at normal incidence, hold well below the gap and above the vibrations, and the polarisability is by Clausius and Mossotti's relation. A single permittivity is a mean over directions, and the single index and the reflectance follow from the mean electronic permittivity. The principal indices are listed lowest first, and the birefringence is their spread.", "Tensors have x along a and y in the plane of a and b, and a Born tensor is that of the atom at its site's listed position, with a row for each direction of the field. An element's sites are numbered in the structure's order.", "The structure's stability wasn't tested in HSE06.", "The remaining notes are on the crystal's structure and ground state.", "The gap in r²SCAN is typically 20 to 30% too narrow, by our tests."], "caution": "Some of these results are doubtful; see the notes after them.", "structure": {"cell": {"a": 8.818, "b": 11.051, "c": 5.355}, "sites": [["Y", "4a", 0, 0.1032, 0], ["Y", "8b", 0.1927, 0.3941, 0.0447], ["Al", "4a", 0, 0.3056, 0.5813], ["O", "4a", 0, 0.2864, 0.2539], ["O", "4a", 0, 0.4548, 0.7065], ["O", "8b", 0.153, 0.238, 0.7453], ["O", "8b", 0.1605, 0.0157, 0.2738]], "relaxed_in": "r²SCAN", "starting_structure": "a calculated one from the Materials Project"}, "values": {"electronic_permittivity": 3.52, "refractive_index": 1.88, "principal_refractive_indices": [1.864, 1.88, 1.884], "birefringence": 0.02, "reflectance_below_the_gap": 0.093, "electronic_polarisability_Å3_per_formula_unit": 14.2, "electronic_permittivity_tensor": [[3.53, 0, 0], [0, 3.48, 0], [0, 0, 3.55]], "born_charges_e": [{"site": "Y1", "mean": 3.63, "tensor": [[3.64, 0, 0], [0, 3.55, -0.15], [0, -0.19, 3.71]]}, {"site": "Y2", "mean": 3.71, "tensor": [[3.79, 0.28, 0.12], [0.25, 3.68, -0.03], [0.15, -0.02, 3.66]]}, {"site": "Al", "mean": 2.54, "tensor": [[2.34, 0, 0], [0, 2.48, -0.1], [0, -0.01, 2.79]]}, {"site": "O1", "mean": -2.21, "tensor": [[-2.01, 0, 0], [0, -2.12, 0.03], [0, -0.02, -2.5]]}, {"site": "O2", "mean": -2.16, "tensor": [[-2.17, 0, 0], [0, -2.29, 0.16], [0, 0.21, -2.0]]}, {"site": "O3", "mean": -2.19, "tensor": [[-2.15, 0.19, 0.1], [0.25, -2.37, -0.23], [0.18, -0.23, -2.06]]}, {"site": "O4", "mean": -2.42, "tensor": [[-2.54, -0.06, -0.21], [-0.04, -2.12, -0.15], [-0.15, -0.11, -2.6]]}]}, "ground_state": {"method": "r²SCAN", "program": "dft", "energy_above_hull_meV_per_atom": 15, "magnetic_order": "none"}, "notes_on_the_results": {"notes": ["The field's k-mesh was a little too coarse. So HSE06's response is corrected by two thirds of the change that r²SCAN shows from that mesh to a converged one, since HSE06's electronic permittivity changed by about that share in our tests. Uncorrected, the mean electronic permittivity is 3.51.", "The remaining notes are on the crystal's structure and ground state.", "Learned potentials relaxed some other structures of this formula and put them higher, and DFT didn't calculate them, so one may still be lower."]}, "run_times": {"this_property": ["HSE06 single point (20 atoms, 12 k-points): 20 s on 16 vCPUs (AMD EPYC).", "HSE06 DFPT permittivity and Born charges with their ground state (20 atoms, 12 k-points): 5.1 min on 16 vCPUs (AMD EPYC).", "r²SCAN DFPT permittivity and Born charges with their ground state (20 atoms, 12 k-points): 85 s on 4 vCPUs (AMD EPYC).", "r²SCAN DFPT permittivity and Born charges with their ground state (20 atoms, 48 k-points, further k-points of its own for the field's response): 8 s on 16 vCPUs (AMD EPYC).", "Together these used 95 vCPU-minutes."]}}